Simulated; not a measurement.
{"formula": "Cs2KNaSe2", "space_group": "Ibam", "property": "orbital make-up of the electronic states", "method": {"name": "r²SCAN+rVV10, with Löwdin's projections of the states", "program": "our DFT code", "known_error": "In our tests on 61 crystals, our DFT code and VASP agreed within 0.05 eV on a centre and 1 point on a share nine times in ten, but another choice of orbitals often changes a share by 10 to 60% of itself, and typically moves a centre by 0.1 eV, or by 0.3 for an early metal's d and 0.7 for a metal's p."}, "notes": ["Our DFT code projects the states on free atoms' orbitals, made orthogonal by Löwdin's method, and our own script averages over energy, so counts and shares are approximate.", "A shell's centre is the mean energy of the middle 80% of its filled states, over all its element's atoms, and its marks are the means around their 10% and 90% points. Its count includes its share of the bonds, so a formally empty shell has one too.", "Energies are from the valence-band top, and states are counted down to −17 eV. A shell may have gaps between its marks, so its centre is a mean and needn't be a level. Weight in a distant band can pull a mark far out, and the centre too.", "The shares of the highest filled and the lowest empty state are means over any states that are degenerate with them. Those within 0.3 eV can differ, since a flatter band nearby can outweigh that state.", "The empty d shell of Cs isn't projected on, so the other atoms' shares take in part of that weight.", "These states are calculated without spin–orbit coupling, which would split Cs 5p and Se 4p.", "The remaining notes are on the crystal's structure and ground state.", "The gap in r²SCAN+rVV10 is typically 20 to 30% too narrow, by our tests."], "caution": "Some of these results are doubtful; see the notes after them.", "structure": {"cell": {"a": 7.313, "b": 16.366, "c": 7.18}, "sites": [["Cs", "8j", 0.2473, 0.3234, 0], ["K", "4a", 0, 0, 0.25], ["Na", "4b", 0.5, 0, 0.25], ["Se", "8j", 0.2251, 0.6048, 0]], "relaxed_in": "r²SCAN+rVV10", "starting_structure": "a calculated one from the Alexandria database"}, "values": {"filled_shells": {"Cs 5p": {"electrons_per_atom": 6.0, "centre_eV": -8.37, "lower_mark_eV": -8.6, "upper_mark_eV": -8.2}, "K 3p": {"electrons_per_atom": 6.0, "centre_eV": -13.37, "lower_mark_eV": -13.5, "upper_mark_eV": -13.2}, "Se 4p": {"electrons_per_atom": 5.4, "centre_eV": -0.43, "lower_mark_eV": -1.0, "upper_mark_eV": -0.1}}, "shares_within_0.3_eV_of_the_valence_band_top_percent": {"Se 4p": 95, "the rest": 5}, "shares_within_0.3_eV_of_the_conduction_band_bottom_percent": {"Se 4p": 4, "the rest": 96}, "shares_of_the_highest_filled_state_percent": {"Se 4p": 96, "the rest": 4}, "shares_of_the_lowest_empty_state_percent": {"the rest": 100}}, "ground_state": {"method": "r²SCAN+rVV10", "program": "our DFT code", "energy_above_hull_meV_per_atom": 21, "magnetic_order": "none"}, "notes_on_the_results": {"notes": ["The highest energy at which Cs 5p holds most of the states is −8.14 eV, and the next band begins 6.85 eV above that. The highest energy at which K 3p holds most of the states is −13.14 eV, and the next band begins 2.35 eV above that.", "The rest of the states lies in shells that aren't named, such as most elements' outer s, or in no orbital, as between the atoms. At the conduction-band bottom it is so large that the named shells are a poor description. Most metals' empty p shells aren't projected on, so their neighbours' counts and shares take in part of that weight."]}, "run_times": {"this_property": ["Our DFT code, r²SCAN+rVV10 single point with density of states (12 atoms, 4×4×4 k-mesh, 9×9×9 k-mesh for the density of states): 21 s on 16 vCPUs (AMD EPYC)."]}}